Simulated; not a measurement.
{"title": "Co-reactant's ligand exchange, on β-Si₃N₄(0001) with 6.0 NH₂ and 6.0 NH per nm²: first GaEt₃ binds at N–H and loses Et as C₂H₆; and in this step NH₃ replaces the grafted group's Et with NH₂, releasing C₂H₆", "sort": "co-reactant's ligand exchange", "process": "Steps of this sort occur in a co-reactant's half-cycle of atomic layer deposition. These molecules and this surface are one of many combinations that were calculated for comparison, and need not be a working process.", "equation": "N–GaEt₂* + NH₃ → N–GaEt(NH₂)* + C₂H₆", "notation": "A star marks what is bound to the surface. The atoms before a grafted atom count the surface's hydrogens that its ligands have taken, and it may be bonded to more. Et is ethyl.", "surface": "β-Si₃N₄(0001) with 6.0 NH₂ and 6.0 NH per nm², carrying the product of N–H* + GaEt₃ → N–GaEt₂* + C₂H₆. Its Ga atom is bonded to one N and one NH₂ of the face's own", "molecules": ["GaEt₃, triethylgallium (TEGa)", "NH₃, ammonia", "C₂H₆, ethane"], "series": [{"series": "on several surfaces: first GaEt₃ binds at X–H and loses Et as C₂H₆; and in this step NH₃ replaces the grafted group's Et with NH₂, releasing C₂H₆", "what_changes": "the surface", "here": "β-Si₃N₄(0001) with 6.0 NH₂ and 6.0 NH per nm²"}, {"series": "on β-Si₃N₄(0001) with 6.0 NH₂ and 6.0 NH per nm²: first MEt₃ binds at N–H and loses Et as C₂H₆; and in this step NH₃ replaces the grafted group's Et with NH₂, releasing C₂H₆", "what_changes": "the central atom M", "here": "Ga"}, {"series": "on β-Si₃N₄(0001) with 6.0 NH₂ and 6.0 NH per nm²: first GaL₃ binds at N–H and loses L as HL; and in this step NH₃ replaces the grafted group's L with NH₂, releasing HL", "what_changes": "the ligand L", "here": "Et"}, {"series": "on β-Si₃N₄(0001) with 6.0 NH₂ and 6.0 NH per nm²: first GaEt₃ binds at N–H and loses Et as C₂H₆; and in this step HY replaces the grafted group's Et with Y, releasing C₂H₆", "what_changes": "the molecule HY", "here": "NH₃"}, {"series": "on β-Si₃N₄(0001) with 6.0 NH₂ and 6.0 NH per nm²: first GaEt₃ binds at N–H and loses Et as C₂H₆; and in this step NH₃ replaces the grafted group's Et with NH₂, releasing C₂H₆, with or without a helper, whose own adsorption counts in energies from the gas", "what_changes": "the helping molecule", "here": "none"}], "method": {"slab": "The slab was cut from the bulk crystal, with five atomic planes. Its lowest layers are held at the bulk's places, and their cut bonds are capped with H. Its top was annealed with the learned potential PET-MAD-S 1.6, and r²SCAN+rVV10 then chose among several forms. The cell has r²SCAN+rVV10's own lattice constants. The crystal's own narrow channels run straight through the slab, to its held back. For this record DFT relaxed all but the 60 held atoms of the slab's 173 (GaSi₄₅C₄H₅₄N₆₉), in a periodic cell of 13.16 by 13.16 Å at 120° (1.50 nm²) that is 25 Å high.", "dft": "Plane-wave PAW DFT in our DFT code, with a cutoff of 510 eV (around which the plane waves fade out), the Γ point alone, Gaussian smearing of 0.01 eV and a dipole correction. Each gas is one molecule in a box, at the same cutoff. Structures were converged on r²SCAN+rVV10's own forces, to 0.03 eV/Å unless a doubt says otherwise, by our optimiser, in which a learned potential only chooses the next point. Each energy is then a single point with a search for lower electronic states, magnetic ones included. The values in HSE06-D3(BJ), rev-vdW-DF2, RPBE and ωB97M-V are such single points on r²SCAN+rVV10's structures, and not those methods' own minima or saddles. RPBE has no dispersion term, so can put a state that dispersion binds, as it does a large adsorbed molecule, far too high.", "search": "Paths were searched with the potential PET-MAD (PET-MAD-S 1.6, learned from r²SCAN without spin), with D3(BJ) added. From 8 choices of reacting atoms it relaxed 308 poses with the bonds half made, tried to climb from 37 of them to saddles, and drove the bonds from 20 other starts, and found 32 paths, repeats included. The choices were of these sorts: at the grafted Ga, with the molecule's hydrogen going straight to the Et; at the grafted Ga, with the molecule's proton passed on by an NH₂ bonded to one Si; at the grafted Ga, with the molecule's proton passed on by an NH₂ bonded to one Ga and one Si. A second learned potential made 171 further searches for saddles and relaxed 200 poses of the adsorbed gas. 10 of the lowest paths were then tried in DFT. The record gives one that runs downhill from the gas if there is one, and otherwise the lowest, preferring those without side reactions. Each saddle has a negative curvature in DFT, and was followed down on both sides. A lower path, or another reaction altogether, may exist. Any barrier between the gas and the path's start wasn't searched for in DFT.", "zero_point_terms": "They are harmonic, from the vibrations of 16 atoms at and around the reacting bonds, with all the others held. Each is for r²SCAN+rVV10's own states, and needn't suit a method whose value is between others. None is given for a value whose free molecule isn't wholly among those atoms.", "warnings": "The optimiser's points go through the program's interface for dynamics, which can warn of a trajectory's energy whenever the search jumps to an unrelated structure. A real change of electronic state at a given structure shows against its single point, and is then listed as a doubt."}, "known_errors": ["This sort of step missed our check against measurements. Against 4 measured apparent activation energies, of silanes with silica's OH and of water with Al–CH₃, with zero-point terms added, r²SCAN+rVV10 was off by 0.27 eV on average (31% of their mean size), and too low in 2. On the same structures the error was 0.26 eV (30%) in HSE06-D3(BJ), 0.28 eV (33%) in rev-vdW-DF2, 0.48 eV (56%) in RPBE. Of 5 differences over 0.3 eV between those cases, r²SCAN+rVV10 had the right sign in 3, and was off by 0.45 eV (55%) on average. One reference was measured in supercritical CO₂, and one is our slope through two measured rates. No barrier of a metal precursor, or on a nitride, was checked. As a rough test of energies, one molecule's ligand exchanges in r²SCAN+rVV10 released this share of a whole cycle's measured heat, which includes the film's condensation: 72% for Al₂O₃.", "In 97 random steps of this kind, searched with one potential, a second search with twice the tries found a path more than 0.1 eV lower, or one with no barrier, in 16, where barriers averaged 0.9 eV. Three slower ones hadn't ended, and neither search can find a mechanism that wasn't among its routes.", "On our structures, mostly of non-metals, VASP's single points repeated 133 of r²SCAN+rVV10's barriers to 0.008 eV on average (1% of their mean size), and 159 reaction energies to 0.012 eV (1%). A finer k-mesh moved such values by under 0.01 eV on average (under 1%), and by 0.17 eV at most.", "Energies are electronic ones, extrapolated to no smearing, with no zero-point, thermal or entropy terms and no spin–orbit coupling. They hold for this slab and coverage, and the slab's size wasn't varied for this case."], "reacting_bonds": {"site_and_mechanism": "at the grafted Ga, with the molecule's proton passed on by an NH₂ bonded to one Si", "bonds_to_form": ["Ga159–N174", "H175–N144", "H150–C161"], "bonds_to_break": ["N174–H175", "N144–H150", "Ga159–C161"]}, "outcome": "Three saddles were found on the path.", "values": [{"quantity": "barrier", "definition": "The energy of saddle 1 less that of the adsorbed complex. It's the path's largest rise from a minimum to a later saddle. The path itself starts 0.26 eV above the latter, and no barrier between those two was calculated.", "eV": {"r²SCAN+rVV10": 1.54, "HSE06-D3(BJ)": 1.61, "rev-vdW-DF2": 1.48, "RPBE": 1.33, "ωB97M-V": 1.71}, "agreement": "The slab's 4 methods with dispersion span 0.23 eV, or 15% of r²SCAN+rVV10's value.", "zero_point_term_to_add_eV": {"r²SCAN+rVV10": -0.13}}, {"quantity": "saddle's energy from the gas", "definition": "The energy of saddle 1 less that of the reactants apart. It's negative where the saddle lies below the gas's level.", "eV": {"r²SCAN+rVV10": 1.1, "HSE06-D3(BJ)": 1.16, "rev-vdW-DF2": 1.07, "RPBE": 1.23, "ωB97M-V": 1.29}, "agreement": "The slab's 4 methods with dispersion agree on the sign, and span 0.22 eV, or 20% of r²SCAN+rVV10's value. RPBE, without dispersion, has the same sign as r²SCAN+rVV10.", "zero_point_term_to_add_eV": {"r²SCAN+rVV10": -0.06}}, {"quantity": "reverse barrier", "definition": "The energy of saddle 1 less that of intermediate 3. It's the largest such rise on the way back from the path's end. In RPBE, another of the path's saddles or minima gives a larger value, which is the one given.", "eV": {"r²SCAN+rVV10": 2.42, "HSE06-D3(BJ)": 2.49, "rev-vdW-DF2": 2.32, "RPBE": 2.57, "ωB97M-V": 2.51}, "agreement": "The slab's 4 methods with dispersion span 0.19 eV, or 8% of r²SCAN+rVV10's value.", "zero_point_term_to_add_eV": {"r²SCAN+rVV10": -0.19}}, {"quantity": "adsorption energy", "definition": "The energy of the adsorbed complex less that of the reactants apart. It's negative where the gas binds, before it reacts. Only places near the reacting sites were searched.", "eV": {"r²SCAN+rVV10": -0.44, "HSE06-D3(BJ)": -0.44, "rev-vdW-DF2": -0.41, "RPBE": -0.1, "ωB97M-V": -0.42}, "agreement": "The slab's 4 methods with dispersion agree on the sign, and span 0.03 eV, or 7% of r²SCAN+rVV10's value. RPBE, without dispersion, has the same sign as r²SCAN+rVV10.", "zero_point_term_to_add_eV": {"r²SCAN+rVV10": 0.07}}, {"quantity": "reaction energy", "definition": "The energy of the products apart less that of the reactants apart. It's negative where the step releases energy. The surface after was relaxed from this path's end, and may not be in its lowest form.", "eV": {"r²SCAN+rVV10": -0.7, "HSE06-D3(BJ)": -0.66, "rev-vdW-DF2": -0.66, "RPBE": -0.9, "ωB97M-V": -0.63}, "agreement": "The slab's 4 methods with dispersion agree on the sign, and span 0.07 eV, or 10% of r²SCAN+rVV10's value. RPBE, without dispersion, has the same sign as r²SCAN+rVV10."}, {"quantity": "reaction energy to the lowest product found", "definition": "The same equation's energy, to the lowest product of a separate search over sites and conformers, which a learned potential proposed and DFT relaxed. No path to that product was calculated. This case's series take this value. Its route or site, before it relaxed: at the grafted Ga, with the molecule's hydrogen going straight to the Et. In it Ga159 is bonded to N174, N97, C161 and N152; N174 is bonded to H176, H177 and Ga159.", "eV": {"r²SCAN+rVV10": -0.82, "HSE06-D3(BJ)": -0.79, "rev-vdW-DF2": -0.78, "RPBE": -1.0, "ωB97M-V": -0.72}, "agreement": "The slab's 4 methods with dispersion agree on the sign, and span 0.10 eV, or 12% of r²SCAN+rVV10's value. RPBE, without dispersion, has the same sign as r²SCAN+rVV10."}, {"quantity": "reaction energy before anything leaves", "definition": "The energy of the path's end less that of the reactants apart.", "eV": {"r²SCAN+rVV10": -0.92, "HSE06-D3(BJ)": -0.9, "rev-vdW-DF2": -0.86, "RPBE": -0.75, "ωB97M-V": -0.87}, "agreement": "The slab's 4 methods with dispersion agree on the sign, and span 0.06 eV, or 7% of r²SCAN+rVV10's value. RPBE, without dispersion, has the same sign as r²SCAN+rVV10.", "zero_point_term_to_add_eV": {"r²SCAN+rVV10": 0.09}}, {"quantity": "desorption energy of what leaves", "definition": "The energy of the products apart less that of the path's end. It includes the surface's relaxation afterwards, and no barrier to it was searched for.", "eV": {"r²SCAN+rVV10": 0.22, "HSE06-D3(BJ)": 0.24, "rev-vdW-DF2": 0.2, "RPBE": -0.14, "ωB97M-V": 0.24}, "agreement": "The slab's 4 methods with dispersion agree on the sign, and span 0.04 eV, or 18% of r²SCAN+rVV10's value. RPBE, without dispersion, has the opposite sign to r²SCAN+rVV10."}], "rate_constants": {"about": "log₁₀ of rates in s⁻¹ over one saddle at one site, by harmonic transition-state theory. Each takes its method's energies, and r²SCAN+rVV10's quantum vibrations of the atoms that the zero-point terms cover, with those under 50 cm⁻¹ raised to that. The spread is that of the methods with dispersion. It isn't the whole error, since tunnelling, other paths, anharmonic motion and the other atoms' entropy are left out. None is given where a barrier is too low for the theory, or from a molecule that the method binds by under 3kT. They haven't been checked against measurements, and aren't rates of growth or etching.", "tables": [{"of": "From the gas over saddle 1. It's for a free site and an ideal gas at 1 Torr, and holds while adsorbed molecules mostly desorb again. None is given where they would mostly fill the site.", "rates": [{"celsius": 100, "log10_per_second": {"r²SCAN+rVV10": -10.6, "HSE06-D3(BJ)": -11.5, "rev-vdW-DF2": -10.2, "RPBE": -12.5, "ωB97M-V": -13.2}, "spread_in_decades": 3.0}, {"celsius": 200, "log10_per_second": {"r²SCAN+rVV10": -7.6, "HSE06-D3(BJ)": -8.3, "rev-vdW-DF2": -7.3, "RPBE": -9.0, "ωB97M-V": -9.6}, "spread_in_decades": 2.3}, {"celsius": 300, "log10_per_second": {"r²SCAN+rVV10": -5.6, "HSE06-D3(BJ)": -6.2, "rev-vdW-DF2": -5.3, "RPBE": -6.8, "ωB97M-V": -7.3}, "spread_in_decades": 2.0}, {"celsius": 400, "log10_per_second": {"r²SCAN+rVV10": -4.2, "HSE06-D3(BJ)": -4.6, "rev-vdW-DF2": -3.9, "RPBE": -5.2, "ωB97M-V": -5.6}, "spread_in_decades": 1.7}]}, {"of": "From the adsorbed complex over saddle 1. The molecule can desorb instead, so this doesn't rank gases by how readily they react.", "rates": [{"celsius": 100, "log10_per_second": {"r²SCAN+rVV10": -6.0, "HSE06-D3(BJ)": -6.9, "rev-vdW-DF2": -5.3, "RPBE": null, "ωB97M-V": -8.3}, "spread_in_decades": 3.0}, {"celsius": 200, "log10_per_second": {"r²SCAN+rVV10": -1.9, "HSE06-D3(BJ)": -2.7, "rev-vdW-DF2": -1.3, "RPBE": null, "ωB97M-V": -3.7}, "spread_in_decades": 2.4}, {"celsius": 300, "log10_per_second": {"r²SCAN+rVV10": 0.7, "HSE06-D3(BJ)": 0.1, "rev-vdW-DF2": 1.2, "RPBE": null, "ωB97M-V": -0.8}, "spread_in_decades": 2.0}, {"celsius": 400, "log10_per_second": {"r²SCAN+rVV10": 2.6, "HSE06-D3(BJ)": 2.1, "rev-vdW-DF2": 3.0, "RPBE": null, "ωB97M-V": 1.3}, "spread_in_decades": 1.7}]}, {"of": "Backwards from intermediate 3 over saddle 1. The molecule can desorb instead, so this doesn't rank gases by how readily they react. In RPBE another saddle or minimum gives a larger rise, so there the step is probably slower.", "rates": [{"celsius": 100, "log10_per_second": {"r²SCAN+rVV10": -16.2, "HSE06-D3(BJ)": -17.2, "rev-vdW-DF2": -14.9, "RPBE": -16.6, "ωB97M-V": -17.5}, "spread_in_decades": 2.6}, {"celsius": 200, "log10_per_second": {"r²SCAN+rVV10": -9.7, "HSE06-D3(BJ)": -10.4, "rev-vdW-DF2": -8.6, "RPBE": -10.0, "ωB97M-V": -10.7}, "spread_in_decades": 2.1}, {"celsius": 300, "log10_per_second": {"r²SCAN+rVV10": -5.4, "HSE06-D3(BJ)": -6.0, "rev-vdW-DF2": -4.5, "RPBE": -5.6, "ωB97M-V": -6.2}, "spread_in_decades": 1.7}, {"celsius": 400, "log10_per_second": {"r²SCAN+rVV10": -2.4, "HSE06-D3(BJ)": -2.9, "rev-vdW-DF2": -1.6, "RPBE": -2.6, "ωB97M-V": -3.0}, "spread_in_decades": 1.4}]}]}, "notes": ["Where two minima follow each other on the path, the saddle between them wasn't located. They can differ in conformation or in bonding."], "states": {"about": "All of these are r²SCAN+rVV10's, unless a key names another method. An atom's number is its place in the cell, and a bonded neighbour is any atom within about 1.3 times the sum of the covalent radii, which at a saddle can be a mere contact. Energies count from the surface before the step, with any arriving gas far away. An imaginary wavenumber is from DFT's curvature along a direction that the optimiser's model gave, so its size is a lower limit. Stiff vibrations are the harmonic ones above 1300 cm⁻¹, of the atoms around the reacting bonds alone. A slab's gap and edges are those of the whole thin slab at its k-points, surface states and underside included, so they aren't the material's own. Where a molecule has no bound empty level, its LUMO is a state of its box. The dipole is the whole cell's, and is positive where its positive end is on top.", "in_order": [{"state": "the surface before the step", "is": "a minimum", "lengths_Å": {"H150–C161": 3.15, "N144–H150": 1.01, "Ga159–C161": 2.02}, "stiff_vibrations_per_cm": [1488, 1546, 2983, 3009, 3509, 3604], "bonded_neighbours_Å": {"N144": "H145 1.01, H150 1.01, Si90 1.73", "H150": "N144 1.01", "Ga159": "N97 1.98, N152 2.11, C168 1.99, C161 2.02", "C161": "H166 1.10, H165 1.10, C160 1.53, Ga159 2.02"}, "bader_charges_e": {"N144": -1.54, "H150": 0.38, "Ga159": 1.47, "C161": -0.33}, "gap_eV": {"r²SCAN+rVV10": 3.88, "HSE06-D3(BJ)": 4.4}, "band_edges_from_the_vacuum_eV": {"r²SCAN+rVV10": {"highest_filled": -4.59, "lowest_empty": -0.71}, "HSE06-D3(BJ)": {"highest_filled": -5.19, "lowest_empty": -0.79}}, "dipole_e_Å": 0.47}, {"state": "the arriving gas", "is": "a molecule of NH₃", "lengths_Å": {"N174–H175": 1.01}, "stiff_vibrations_per_cm": [1669, 1671, 3472, 3592, 3593], "bonded_neighbours_Å": {"N174": "H176 1.01, H175 1.01, H177 1.01", "H175": "N174 1.01"}, "bader_charges_e": {"N174": -1.05, "H175": 0.35}, "homo_lumo_gap_eV": {"r²SCAN+rVV10": 6.23, "HSE06-D3(BJ)": 6.76}}, {"state": "the adsorbed complex", "is": "a minimum off the path, the lowest that was found with the gas whole, which may lie at another site", "energy_eV": -0.44, "lengths_Å": {"N174–H175": 1.01, "N174–H130": 2.04, "H176–N143": 2.34}, "bonded_neighbours_Å": {"H130": "N152 1.03", "N143": "H149 1.01, H147 1.02, Si89 1.75", "N174": "H177 1.01, H175 1.01, H176 1.02", "H175": "N174 1.01", "H176": "N174 1.02"}, "bader_charges_e": {"H130": 0.45, "N143": -1.55, "N174": -1.1, "H175": 0.36, "H176": 0.4, "sum over the atoms from the gas": 0.02}, "gap_eV": {"r²SCAN+rVV10": 3.75, "HSE06-D3(BJ)": 4.24}, "dipole_e_Å": 0.59}, {"state": "the path's start", "is": "a minimum", "energy_eV": -0.18, "lengths_Å": {"Ga159–N174": 5.56, "H175–N144": 4.82, "H150–C161": 2.71, "N174–H175": 1.02, "N144–H150": 1.02, "Ga159–C161": 2.03}, "other_bonds_since_the_reactants": "N144–Ga159 formed, and N152–Ga159 parted"}, {"state": "saddle 1", "is": "a saddle", "energy_eV": 1.1, "lengths_Å": {"Ga159–N174": 5.85, "H175–N144": 5.09, "H150–C161": 1.43, "N174–H175": 1.01, "N144–H150": 1.3, "Ga159–C161": 2.39}, "angles_deg": {"H175–N174–Ga159": 31, "C161–Ga159–N174": 19, "N174–H175–N144": 134, "H150–N144–H175": 15, "N144–H150–C161": 167, "Ga159–C161–H150": 51}, "imaginary_wavenumber_per_cm": 1390, "bonded_neighbours_Å": {"N144": "H145 1.01, H150 1.30, Si90 1.73, Ga159 2.01", "H150": "N144 1.30, Ga159 1.85", "Ga159": "H150 1.85, N97 1.89, N144 2.01, C168 1.97, C161 2.39", "C161": "H166 1.09, H165 1.10, C160 1.53, Ga159 2.39", "N174": "H176 1.01, H175 1.01, H177 1.02", "H175": "N174 1.01"}, "bader_charges_e": {"N144": -1.68, "H150": 0.37, "Ga159": 1.53, "C161": -0.35, "N174": -1.09, "H175": 0.36}, "gap_eV": {"r²SCAN+rVV10": 3.67, "HSE06-D3(BJ)": 4.18}, "dipole_e_Å": 0.67, "other_bonds_since_the_reactants": "N144–Ga159 formed, and N152–Ga159 parted"}, {"state": "intermediate 1", "is": "a minimum", "energy_eV": -0.93, "lengths_Å": {"Ga159–N174": 4.86, "H175–N144": 5.9, "H150–C161": 1.09, "N174–H175": 1.01, "N144–H150": 4.6, "Ga159–C161": 4.89}, "other_bonds_since_the_reactants": "N134–Ga159 and N144–Ga159 formed, and N152–Ga159 parted"}, {"state": "intermediate 2", "is": "a minimum", "energy_eV": -0.93, "lengths_Å": {"Ga159–N174": 4.87, "H175–N144": 5.93, "H150–C161": 1.09, "N174–H175": 1.01, "N144–H150": 5.24, "Ga159–C161": 5.35}, "bonded_neighbours_Å": {"N144": "H145 1.01, Si90 1.71, Ga159 1.86", "H150": "C161 1.09", "Ga159": "N144 1.86, N97 1.87, N134 2.42, C168 1.96", "C161": "H166 1.09, H150 1.09, H165 1.09, C160 1.52", "N174": "H177 1.01, H175 1.01, H176 1.02", "H175": "N174 1.01"}, "bader_charges_e": {"N144": -1.75, "H150": -0.01, "Ga159": 1.58, "C161": 0.05, "N174": -1.09, "H175": 0.35}, "gap_eV": {"r²SCAN+rVV10": 3.63, "HSE06-D3(BJ)": 4.14}, "dipole_e_Å": 0.69, "other_bonds_since_the_reactants": "N134–Ga159 and N144–Ga159 formed, and N152–Ga159 parted"}, {"state": "saddle 2", "is": "a saddle", "energy_eV": -0.64, "lengths_Å": {"Ga159–N174": 2.76, "H175–N144": 3.13, "H150–C161": 1.09, "N174–H175": 1.0, "N144–H150": 6.1, "Ga159–C161": 6.29}, "angles_deg": {"H175–N174–Ga159": 75, "C161–Ga159–N174": 128, "N174–H175–N144": 100, "H150–N144–H175": 94, "N144–H150–C161": 130, "Ga159–C161–H150": 34}, "imaginary_wavenumber_per_cm": 341, "bonded_neighbours_Å": {"N144": "H145 1.01, Si90 1.72, Ga159 1.84", "H150": "C161 1.09", "Ga159": "N144 1.84, N97 1.87, C168 1.97", "C161": "H165 1.09, H150 1.09, H166 1.09, C160 1.52", "N174": "H175 1.00, H177 1.01, H176 1.02", "H175": "N174 1.00"}, "bader_charges_e": {"N144": -1.75, "H150": -0.01, "Ga159": 1.54, "C161": 0.05, "N174": -1.26, "H175": 0.38}, "gap_eV": {"r²SCAN+rVV10": 3.68, "HSE06-D3(BJ)": 4.18}, "dipole_e_Å": 0.68, "other_bonds_since_the_reactants": "N144–Ga159 formed, and N152–Ga159 parted"}, {"state": "intermediate 3", "is": "a minimum", "energy_eV": -1.32, "lengths_Å": {"Ga159–N174": 2.07, "H175–N144": 3.47, "H150–C161": 1.09, "N174–H175": 1.01, "N144–H150": 6.2, "Ga159–C161": 6.2}, "bonded_neighbours_Å": {"N144": "H145 1.01, Si90 1.70, Ga159 1.85", "H150": "C161 1.09", "Ga159": "N144 1.85, N97 1.91, N174 2.07, C168 1.99", "C161": "H165 1.09, H150 1.09, H166 1.09, C160 1.52", "N174": "H175 1.01, H176 1.03, H177 1.04, Ga159 2.07", "H175": "N174 1.01"}, "bader_charges_e": {"N144": -1.77, "H150": 0.0, "Ga159": 1.62, "C161": 0.05, "N174": -1.23, "H175": 0.36}, "gap_eV": {"r²SCAN+rVV10": 3.57, "HSE06-D3(BJ)": 4.03}, "dipole_e_Å": 0.82, "other_bonds_since_the_reactants": "N144–Ga159 formed, and N152–Ga159 parted"}, {"state": "saddle 3", "is": "a saddle", "energy_eV": -0.33, "lengths_Å": {"Ga159–N174": 2.0, "H175–N144": 1.34, "H150–C161": 1.09, "N174–H175": 1.28, "N144–H150": 5.81, "Ga159–C161": 5.99}, "angles_deg": {"H175–N174–Ga159": 73, "C161–Ga159–N174": 134, "N174–H175–N144": 143, "H150–N144–H175": 122, "N144–H150–C161": 121, "Ga159–C161–H150": 45}, "imaginary_wavenumber_per_cm": 1288, "bonded_neighbours_Å": {"N144": "H145 1.02, H175 1.34, Si90 1.74, Ga159 2.09", "H150": "C161 1.09", "Ga159": "N97 1.89, N174 2.00, N144 2.09, C168 1.99", "C161": "H150 1.09, H165 1.09, H166 1.09, C160 1.52", "N174": "H177 1.01, H176 1.02, H175 1.28, Ga159 2.00", "H175": "N174 1.28, N144 1.34"}, "bader_charges_e": {"N144": -1.71, "H150": 0.0, "Ga159": 1.62, "C161": 0.05, "N174": -1.31, "H175": 0.49}, "gap_eV": {"r²SCAN+rVV10": 3.65, "HSE06-D3(BJ)": 4.13}, "dipole_e_Å": 0.74, "other_bonds_since_the_reactants": "N152–Ga159 parted"}, {"state": "the path's end", "is": "a minimum", "energy_eV": -0.92, "lengths_Å": {"Ga159–N174": 1.89, "H175–N144": 1.02, "H150–C161": 1.09, "N174–H175": 2.34, "N144–H150": 5.69, "Ga159–C161": 6.13}, "bonded_neighbours_Å": {"N144": "H145 1.01, H175 1.02, Si90 1.77, Ga159 2.29", "H150": "C161 1.09", "Ga159": "N174 1.89, N97 1.92, N144 2.29, N152 2.45, C168 2.00", "C161": "H150 1.09, H165 1.09, H166 1.09, C160 1.52", "N174": "H176 1.01, H177 1.02, Ga159 1.89", "H175": "N144 1.02"}, "bader_charges_e": {"N144": -1.54, "H150": 0.01, "Ga159": 1.62, "C161": 0.05, "N174": -1.33, "H175": 0.4}, "gap_eV": {"r²SCAN+rVV10": 3.77, "HSE06-D3(BJ)": 4.28}, "dipole_e_Å": 0.6, "other_bonds_since_the_reactants": "N144–Ga159 formed"}, {"state": "the surface after the step", "is": "a minimum", "lengths_Å": {"Ga159–N174": 1.89, "H175–N144": 1.02, "N174–H175": 2.35}, "stiff_vibrations_per_cm": [1566, 1597, 3431, 3469, 3527, 3565], "bonded_neighbours_Å": {"N144": "H145 1.01, H175 1.02, Si90 1.77, Ga159 2.28", "Ga159": "N174 1.89, N97 1.92, N144 2.28, N152 2.46, C168 2.00", "N174": "H176 1.01, H177 1.02, Ga159 1.89", "H175": "N144 1.02"}, "bader_charges_e": {"N144": -1.54, "Ga159": 1.62, "N174": -1.33, "H175": 0.4}, "gap_eV": {"r²SCAN+rVV10": 3.77, "HSE06-D3(BJ)": 4.28}, "band_edges_from_the_vacuum_eV": {"r²SCAN+rVV10": {"highest_filled": -4.44, "lowest_empty": -0.67}, "HSE06-D3(BJ)": {"highest_filled": -5.04, "lowest_empty": -0.76}}, "dipole_e_Å": 0.59, "other_bonds_since_the_reactants": "N144–Ga159 formed"}, {"state": "the leaving gas", "is": "a molecule of C₂H₆", "lengths_Å": {"H150–C161": 1.09}, "stiff_vibrations_per_cm": [1407, 1503, 1504, 3033, 3092, 3094], "bonded_neighbours_Å": {"H150": "C161 1.09", "C161": "H165 1.09, H150 1.09, H166 1.09, C160 1.52"}, "bader_charges_e": {"H150": -0.02, "C161": 0.06}, "homo_lumo_gap_eV": {"r²SCAN+rVV10": 8.37, "HSE06-D3(BJ)": 8.77}}]}, "structures": {"about": "Positions in Å of the reacting groups and the atoms that hold them, with the vacuum along +z. The slab is periodic in its plane, so two bonded atoms may be printed a cell apart. The minima and saddles are r²SCAN+rVV10's.", "the path's start": "Si90 -2.71 7.77 12.99; N97 -0.17 9.95 13.05; N144 -2.15 8.46 14.54; H145 -2.93 8.51 15.19; H150 -1.49 7.79 14.94; N152 0.21 12.68 14.48; Ga159 -0.92 10.20 14.84; C160 -0.62 9.19 17.65; C161 0.16 9.40 16.35; H162 -1.46 8.50 17.51; H163 0.00 8.76 18.44; H164 -1.04 10.12 18.04; H165 1.03 10.03 16.57; H166 0.56 8.44 16.02; C168 -2.24 11.38 15.74; N174 -4.30 17.46 16.73; H175 -4.82 18.31 16.91; H176 -3.78 17.27 17.58; H177 -3.62 17.68 16.02", "saddle 1": "Si90 -2.72 7.80 13.01; N97 -0.17 9.95 13.04; N144 -2.31 8.64 14.47; H145 -3.12 8.66 15.09; H150 -1.27 8.46 15.24; N152 0.22 12.74 14.46; Ga159 -1.08 10.21 14.68; C160 -0.89 8.17 17.47; C161 -0.19 8.57 16.17; H162 -1.80 7.59 17.28; H163 -0.26 7.55 18.12; H164 -1.18 9.05 18.05; H165 0.58 9.31 16.39; H166 0.33 7.72 15.72; C168 -1.94 11.37 16.02; N174 -4.25 17.35 16.80; H175 -4.89 18.12 16.97; H176 -3.68 17.26 17.64; H177 -3.63 17.65 16.06", "saddle 2": "Si90 -2.70 7.83 13.04; N97 -0.14 9.96 13.00; N144 -2.29 8.70 14.45; H145 -2.90 8.49 15.23; H150 2.84 6.32 16.71; N152 0.23 12.83 14.49; Ga159 -0.83 9.78 14.73; C160 2.11 4.42 17.48; C161 2.99 5.66 17.57; H162 2.30 3.85 16.56; H163 2.29 3.74 18.31; H164 1.05 4.68 17.49; H165 2.77 6.23 18.47; H166 4.05 5.40 17.59; C168 0.03 9.80 16.51; N174 -2.24 11.85 15.88; H175 -2.36 11.07 16.50; H176 -3.01 12.03 15.24; H177 -1.31 12.06 15.55", "saddle 3": "Si90 -2.67 7.83 13.06; N97 -0.13 10.01 12.97; N144 -2.18 8.63 14.52; H145 -2.14 7.94 15.26; H150 3.14 7.00 16.22; N152 0.17 12.65 14.46; Ga159 -0.79 10.19 14.73; C160 2.36 5.51 17.60; C161 3.32 6.63 17.23; H162 2.44 4.67 16.91; H163 2.56 5.13 18.60; H164 1.32 5.86 17.58; H165 3.23 7.47 17.92; H166 4.36 6.30 17.26; C168 0.14 10.01 16.47; N174 -2.54 10.95 15.33; H175 -2.77 9.73 15.00; H176 -3.08 11.71 14.93; H177 -2.51 11.10 16.33", "the path's end": "Si90 -2.67 7.79 13.01; N97 -0.15 10.03 12.99; N144 -2.05 8.49 14.52; H145 -1.47 7.81 14.99; H150 3.20 7.05 16.18; N152 0.17 12.65 14.45; Ga159 -0.87 10.44 14.72; C160 2.32 5.60 17.54; C161 3.31 6.71 17.21; H162 2.44 4.73 16.88; H163 2.44 5.24 18.56; H164 1.29 5.94 17.43; H165 3.16 7.57 17.87; H166 4.34 6.37 17.33; C168 0.10 10.10 16.44; N174 -2.53 11.14 15.28; H175 -2.78 8.81 15.15; H176 -3.01 11.91 14.84; H177 -2.43 11.42 16.25"}, "run_times": ["search for the lowest product with the learned potential PET-MAD and D3(BJ), 2 runs (177 to 181 atoms): 786 to 1,068 s each on 16 vCPUs (AMD EPYC).", "first guesses at the step's saddles with the learned potential PET-MAD and D3(BJ), 2 runs (177 to 181 atoms): 630 to 849 s each on 16 vCPUs (AMD EPYC).", "relaxations with a learned potential, and not DFT, 3 runs (169 to 177 atoms): 58 to 93 s each on one shared H100.", "checks of the proposed structures with the learned potential PET-MAD and D3(BJ), 3 runs (177 to 181 atoms): 52 to 550 s each on 8 vCPUs (AMD EPYC, Intel Xeon).", "r²SCAN+rVV10 relaxation in our DFT code, with the learned potential PET-MAD choosing the steps, 15 runs (159 to 177 atoms): 33 to 83 s each on 16 vCPUs (AMD EPYC).", "r²SCAN+rVV10 single point in our DFT code, with a search for lower electronic states, 23 runs (159 to 177 atoms): 46 to 116 s each on 16 vCPUs (AMD EPYC).", "r²SCAN+rVV10 relaxation of a molecule in our DFT code, with the learned potential PET-MAD choosing the steps, 4 runs (4 to 22 atoms): 14 to 35 s each on 8 vCPUs (AMD EPYC).", "r²SCAN+rVV10 single point of a molecule in our DFT code, with a search for lower electronic states, 4 runs (4 to 22 atoms): 14 to 38 s each on 8 vCPUs (AMD EPYC).", "search for the step's paths with the learned potential PET-MAD and D3(BJ) (177 atoms): 13,052 s on 16 vCPUs (Intel Xeon).", "searches for saddles and their ends with a learned potential, and not DFT, 3 runs (177 atoms): 49 to 573 s each on one shared H100.", "turning groups about their bonds, with no energies: 3 s on 4 vCPUs (AMD EPYC).", "r²SCAN+rVV10 search for saddles and their ends in our DFT code, with the learned potential PET-MAD choosing the steps (177 atoms): 3,591 s on 16 vCPUs (AMD EPYC).", "rev-vdW-DF2 single point in our DFT code, with a search for lower electronic states, 2 runs (169 to 173 atoms): 70 to 72 s each on 16 vCPUs (AMD EPYC).", "RPBE single point in our DFT code, with a search for lower electronic states, 2 runs (169 to 173 atoms): 45 to 50 s each on 16 vCPUs (AMD EPYC).", "HSE06-D3(BJ) single point in our DFT code, with a search for lower electronic states, 2 runs (169 to 173 atoms): 16 to 20 s each on one H200.", "ωB97M-V single point in our DFT code, with a search for lower electronic states, 2 runs (169 to 173 atoms): 22 to 27 s each on one H200.", "rev-vdW-DF2 single point of a molecule in our DFT code, with a search for lower electronic states, 2 runs (4 to 8 atoms): 11 to 21 s each on 8 vCPUs (AMD EPYC).", "RPBE single point of a molecule in our DFT code, with a search for lower electronic states, 2 runs (4 to 8 atoms): 7 to 13 s each on 8 vCPUs (AMD EPYC).", "HSE06-D3(BJ) single point of a molecule in our DFT code, with a search for lower electronic states, 2 runs (4 to 8 atoms): 15 to 27 s each on 8 vCPUs (AMD EPYC).", "ωB97M-V single point of a molecule in our DFT code, with a search for lower electronic states, 2 runs (4 to 8 atoms): 38 to 66 s each on 8 vCPUs (AMD EPYC).", "rev-vdW-DF2 single points on 8 structures in our DFT code, with a search for lower electronic states (177 atoms): 520 s on 16 vCPUs (AMD EPYC).", "RPBE single points on 8 structures in our DFT code, with a search for lower electronic states (177 atoms): 356 s on 16 vCPUs (AMD EPYC).", "HSE06-D3(BJ) single points on 8 structures in our DFT code, with a search for lower electronic states (177 atoms): 137 s on one H200.", "ωB97M-V single points on 8 structures in our DFT code, with a search for lower electronic states (177 atoms): 195 s on one H200.", "r²SCAN+rVV10 force constants by finite differences in our DFT code, 9 runs (169 to 177 atoms): 664 to 1,304 s each on 16 vCPUs (AMD EPYC).", "r²SCAN+rVV10 force constants by finite differences in our DFT code, 2 runs (4 to 8 atoms): 47 to 96 s each on 8 vCPUs (AMD EPYC)."]}